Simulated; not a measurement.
{"formula": "Li3NpBr8", "space_group": "C2/m", "property": "effective masses", "method": {"name": "r²SCAN+rVV10 without spin–orbit coupling or phonons, as the bare bands' conductivity masses, averaged over each edge's carriers at 300 K", "program": "The DFT code and BoltzTraP2 26.3.1"}, "notes": ["The layers lie in the ab plane.", "A carrier's mass is the harmonic mean over directions.", "The distance to the next band is the least at one k-point, among the states within 0.1 eV of the edge.", "A density-of-states mass is that of one band with both spins which would hold as many carriers.", "The moments are held in their order, which a real crystal may have lost at 300 K. Another order, even of nearly the same energy, can halve or double a heavy mass.", "Values are capped at 50 mₑ. A heavier mass is only rough, and the interpolation's noise can make it far too light.", "In reality an actinide's 5f bands are much changed by spin–orbit coupling and by correlation, which are left out, so the figures for any edge that is made of them are only a rough guide.", "The remaining notes are on the crystal's structure and ground state.", "A partly filled 5f shell has several states in r²SCAN, and a calculation can end in one that is up to 0.1 eV per atom above the lowest, with another gap and another ranking of the magnetic orders.", "The ground state's moments on neptunium are the spins alone, without the orbital moments that spin–orbit coupling brings. The real moments on neptunium, and their order, may be quite different, or they may vanish.", "r²SCAN puts the filled 5f levels of neptunium too high and the empty ones too low, so the real gap may be much wider than r²SCAN's, as it was by 1.5 to 2 eV in our tests of three dioxides.", "r²SCAN+rVV10 can choose the wrong magnetic order, or give one to a crystal that really has none."], "caution": "Some of these results are doubtful; see the notes after them.", "values": {"electron_mass_mₑ": 6.8, "electron_masses_by_direction_mₑ": {"along b": 2.8, "at 4° from a": 13, "at 4° from the normal to the ab plane": "over 50"}, "electron_mass_within_layers_mₑ": 4.7, "electron_density_of_states_mass_mₑ": 7.0, "effective_density_of_conduction_states_at_300_K_per_cm3": 4.7e+20, "distance_to_the_next_conduction_band_of_its_spin_eV": 0.0, "distance_to_the_conduction_bottom_of_the_other_spin_eV": 0.01, "hole_mass_mₑ": 5.0, "hole_masses_by_direction_mₑ": {"at 8° from the normal to the ab plane": 3.7, "along b": 4.8, "at 8° from a": 8.4}, "hole_mass_within_layers_mₑ": 6.1, "hole_density_of_states_mass_mₑ": 8.5, "effective_density_of_valence_states_at_300_K_per_cm3": 6.2e+20, "distance_to_the_next_valence_band_of_its_spin_eV": 0.0, "distance_to_the_valence_top_of_the_other_spin_eV": 0.0}, "structure": {"cell": {"a": 13.651, "b": 7.89, "c": 7.684, "beta": 126.75}, "sites": [["Li", "2a", 0, 0, 0], ["Li", "4e", 0.25, 0.25, 0], ["Np", "2b", 0, 0.5, 0], ["Br", "4i", 0.233, 0, 0.1998], ["Br", "4i", 0.253, 0, 0.7424], ["Br", "8j", 0.0077, 0.2635, 0.2592]], "relaxed_in": "r²SCAN+rVV10", "starting_structure": "a calculated one from the Alexandria database"}, "ground_state": {"method": "r²SCAN+rVV10", "program": "dft", "energy_above_hull_meV_per_atom": 95, "magnetic_order": "ferrimagnetic"}, "notes_on_the_results": {"notes": ["Electrons: 2.83 mₑ along b, 13.2 at 4° from a and 86 at 4° from the normal to the ab plane, with a harmonic mean of 6.81. Within the layers the mass runs from 2.83 mₑ along b to 13.3 along a, with a harmonic mean of 4.67. Their density-of-states mass, that of one band with both spins which would hold as many carriers as all their valleys do, is 7.03 mₑ. At the edge's own wavevector, the next band of its spin lies 0.11 eV higher. Among the states within 0.1 eV of the edge, that vertical distance falls to zero. The other spin's edge lies about 0.01 eV higher.", "The gap of these bands, 0.42 eV, is well under HSE06's, 0.95, so their edges may be other states than the real ones, or have other shapes.", "The magnetic cell is twice as large as the crystal's primitive cell. That folds the bands, so the next band can be the same one, brought from another wavevector.", "The remaining notes are on the crystal's structure and ground state.", "The crystal's structure is within 0.1 Å of space group R-3m.", "Its opposed Np moments are equal, as in an antiferromagnet, and it counts as ferrimagnetic only because the cell that was calculated lacks the symmetry that relates their sites in the structure that is given.", "In its magnetic order, a distortion shifts atoms by up to 0.02 Å, which is averaged out in the structure that is given."], "on_the_method": {"known_error": "We have no test on magnets or on bands as narrow as its electrons' and holes', whose masses depend strongly on the functional, and whose real carriers often hop as small polarons."}}, "run_times": {"this_property": ["r²SCAN+rVV10 single point with band energies, 6 runs (24 atoms, 64 k-points, spin-polarised): from 4.2 min (bands at 28 k-points) to 13 min (bands at 320 k-points) on 16 vCPUs (Intel Xeon), summing to 48 min.", "BoltzTraP2, band interpolation and Boltzmann transport (24 atoms, 32 bands, 460 irreducible k-points): 10 s on 4 vCPUs (AMD EPYC).", "Together these used 13 vCPU-hours."]}}